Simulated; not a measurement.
{"fragment": "Si3H8", "formula": "Si3H8", "covered_by": "PF3*, 5 in the cell, or 3.7 a nm²", "face": "Mo₃Si(110)", "about": "Part of a network of reactions for the thermal atomic layer deposition of Mo3Si on itself. The slab was cut from the crystal at rev-vdW-DF2's lattice (a = 4.891 Å), and is 6.7 Å thick, with its lowest 44% of atoms held and Si outermost. In rev-vdW-DF2 it had the lowest surface energy of 15 endings of 5 low-index faces that aren't polar, each in its smallest cell, at chemical potentials midway between those of the film's equilibria with its two neighbouring solids. In rev-vdW-DF2's tests of this slab with Cl, CO and an adatom, a finer k-mesh than the energies' moved an energy of adsorption by up to 0.008 eV (0.5%), a wider cell (where the site was the same) by 0.005 eV (0.3%), and more held layers by 0.05 eV (3.1%), where the percentages are of those energies' mean size.", "method": "Plane-wave PAW DFT in our DFT code. rev-vdW-DF2 made the structures and vibrations, from starts that learned potentials proposed, and r²SCAN+rVV10, optB88-vdW and RPBE are single points on those structures. optB88-vdW is close kin to rev-vdW-DF2, so their agreement shows little. RPBE has no dispersion, so it binds large fragments too weakly, to the slab and to each other. A star marks what is adsorbed. Energies are electronic, with no zero-point energy unless they say so. PET-MAD ran with D3 dispersion. The slab is Mo48Si24, with its lowest 32 atoms held, in a cell of 1.35 nm² by 27.5 Å, with a dipole correction. Its k-mesh is 2×2 shifted for structures and 3×3 shifted for energies, which are extrapolated from a Gaussian smearing of 0.2 eV. Each energy had a search for lower electronic states. rev-vdW-DF2's also tested for a magnet, and the other methods have spin only where it found one. In a bond or a structure the slab's atoms are marked (s) and the layer's (l), and z is from the slab's highest atom under the layer alone. Atoms count as bonded within 1.22 times the sum of their covalent radii plus 0.1 Å, and hollows of different stacking aren't told apart. Wavenumbers are with the slab held still, so by the reduced mass the stretch of a bond to one of its atoms is too low, by up to about half where that atom is much the lighter. The layer is held still too, so the stretch of a heavy atom's bond to one of its light atoms can be several times too low. The layer's copies are spectators, and whatever the equation names is added to them. Every structure has that same count, which stay whole on the slab but are arranged anew, and its energy is taken against the layer alone, as its own search arranged it, which needn't be the lowest way. What is added can squeeze the spectators into the rest of a small cell, which can cost more than on a wide face at this coverage. Only a metal atom that is added, bare or in a complex, may bond to spectators, and not if one of its ligands is their like. Any other bond to one counts as another species, and so as another step. Whether such a layer would form, or last at a process's temperature, isn't tested here.", "the_layer_alone_in_rev-vdW-DF2": {"copies_by_their_bonds": {"P to 1 Mo": 5}}, "known_errors": ["Against 9 binding energies of H, O and small molecules on Ru, Rh and Ir, derived from measurements, the mean absolute error was 0.33 eV (29% of the mean size) in rev-vdW-DF2, 0.49 (43%) in r²SCAN+rVV10, 0.33 (29%) in optB88-vdW and 0.29 (25%) in RPBE. In rev-vdW-DF2, all of them were too strong. RPBE's error is mostly that of NH₃ and two alkanes, which it binds too weakly or not at all. In rev-vdW-DF2, 7 differences between them of over 0.2 eV (0.61 on average) were 25% off, and 100% had the right sign. So rev-vdW-DF2 missed our pass mark (0.2 eV and 25%, with differences under 50% off and 85% right in sign). Trends between faces are barely tested. No measured case had a halogen, a precursor or a large ligand, or was on Mo or a compound.", "That check is of clean faces. Among spectators only two values were checked, water's binding among O on Ru and CO's barrier to burning among O on Rh (with 0.44 of a layer, against the measured 0.5), and the mean absolute error was 0.18 eV (20% of the mean size) in rev-vdW-DF2, 0.33 (37%) in r²SCAN+rVV10, 0.18 (21%) in optB88-vdW and 0.27 (30%) in RPBE. These are too few for a pass.", "A lower arrangement may exist. A fragment that is no step's reactant has seldom had such a start.", "Of 161 random states and tops on covered faces, a search twice as long from another seed found one lower by over 0.1 eV for 29 (18%), by 1.12 eV at most, and only a higher one for 25. It found one for 1 of the 2 that had none.", "In 14 random cases with no spin in the narrower cells, VASP's r²SCAN+rVV10 gave the saddles' heights over their two ends within 0.008 eV of this program's on average (1.0% of their mean size), and 0.04 eV at worst."], "search": "The learned potential PET-MAD relaxed 56 starts, and then 32 changes to the lowest. The starts brought the free molecule down onto the layer or into a hole in it, or took its poses from the clean face, so a lower form may lie behind a barrier. Some were set aside, as a spectator rose out of contact with the slab (15 starts); a spectator broke up (1 start); it broke up (1 start). Another learned potential relaxed the lowest again. DFT relaxed 2 of the proposed structures.", "reaction": "Si3H8(g) → Si3H8*", "its_energy_eV": {"covered": {"rev-vdW-DF2": -1.41, "r²SCAN+rVV10": -1.57, "optB88-vdW": -1.31, "RPBE": 0.55, "range": "2.12 eV, 175% of their mean size (0.26 eV without RPBE)", "signs": "differ, but only by RPBE's"}, "clean": {"rev-vdW-DF2": -2.16, "r²SCAN+rVV10": -2.26, "optB88-vdW": -1.95, "RPBE": -0.95}}, "rise_from_the_clean_face_eV": {"rev-vdW-DF2": 0.75, "r²SCAN+rVV10": 0.69, "optB88-vdW": 0.64, "RPBE": 1.5, "range": "0.86 eV, 96% of their mean size (0.11 eV without RPBE)", "signs": "agree"}, "entrance": "PET-MAD pressed the molecule through the layer onto the slab and lifted it off in several ways, and DFT relaxed only the highest point of the lowest one or two, with the height of its centre held and springs that keep its bonds from stretching far, which can raise it. A point whose layer then moved by over 0.8 Å is passed over, so the easiest way in may be lower. It lay 4.6 Å from the slab, and at -0.20 eV against the free molecule in rev-vdW-DF2. So no clear barrier over the gas was seen, but the potential may hide one further in.", "in_rev-vdW-DF2": {"bonded": "Si to 1 Mo; H to 1 Mo (×3); Si to 2 Mo and 2 Si", "bonded_on_the_clean_face": "Si to 1 Mo; H to 1 Mo (×3); Si to 2 Mo and 2 Si", "bonds_to_the_slab_Å": {"Si1–Mo(s)": [2.9], "H2–Mo(s)": [1.82], "Si8–Mo(s)": [2.63, 2.69], "Si8–Si(s)": [2.73, 2.78], "H10–Mo(s)": [1.81], "H11–Mo(s)": [1.83]}, "own_bonds_Å": {"Si1–H2": 1.61, "Si1–H3": 1.49, "Si1–H4": 1.49, "Si1–Si5": 2.35, "Si5–H6": 1.5, "Si5–H7": 1.49, "Si5–Si8": 2.38, "Si8–H9": 1.5, "Si8–H10": 1.73, "Si8–H11": 1.71}, "bader_charge_e": -0.24, "bader_charges_e": {"Si1": 1.77, "Si5": 1.39, "Si8": 1.3}, "work_function_eV": {"the_layer_alone": 5.36, "with_it": 5.04}, "wavenumbers_cm-1": "77 105 119 156 188 189 252 376 398 427 450 479 526 547 606 617 656 666 722 770 890 906 1033 1148 1222 1460 1541 1678 2103 2116 2144 2158 2161", "to_the_nearest_spectators_Å": ["H9–F(l) 2.63", "Si5–F(l) 3.06", "Si1–F(l) 3.25"], "structure_Å": "Si1 0.00 0.00 2.35; H2 0.54 1.11 1.31; H3 -0.86 0.91 3.16; H4 -0.81 -1.18 1.94; Si5 2.07 -0.46 3.36; H6 2.43 0.72 4.21; H7 2.05 -1.68 4.22; Si8 3.78 -0.47 1.72; H9 4.97 -0.11 2.55; H10 3.28 1.13 1.33; H11 4.33 -2.07 1.43; Mo(s) 0.28 0.72 -0.45; Mo(s) 4.25 -2.06 -0.41; Mo(s) 3.47 0.96 -0.47; Si(s) 1.85 -1.22 -0.05; Si(s) 5.86 0.08 -0.04; F(l) 6.61 1.91 2.13; F(l) 1.15 -3.09 2.09; F(l) 0.73 3.13 2.81"}, "doubts": ["Some of these results are doubtful; see the notes after them."], "notes_on_the_results": {"doubts": ["On PET-MAD 9 of 48 starts of Si3H8* on the clean face broke up, so it may split as it lands. Its state is only the lowest that stayed whole."]}, "run_times": ["a search for a fragment's layers with the learned potential PET-MAD (120 atoms): 2,661 s on 16 vCPUs (AMD EPYC).", "anneals by molecular dynamics, and relaxations with a learned potential, and not DFT (92 atoms): 115 s on one shared H100.", "relaxations with a learned potential, and not DFT, 2 runs (92 to 103 atoms): 2 s each on one shared H100.", "rev-vdW-DF2 relaxation of a slab in our DFT code, 7 runs (92 to 103 atoms): 105 to 569 s each on 16 vCPUs (AMD EPYC, Intel Xeon).", "rev-vdW-DF2 single point on a slab in our DFT code, with a search for lower electronic states, 5 runs (92 to 103 atoms): 29 to 710 s each on 16 vCPUs (AMD EPYC, Intel Xeon).", "a search for a fragment's poses with the learned potential PET-MAD (83 atoms): 602 s on 16 vCPUs (AMD EPYC).", "a search for a fragment's poses among spectators with the learned potential PET-MAD (103 atoms): 1,005 s on 16 vCPUs (Intel Xeon).", "r²SCAN+rVV10 single point on a slab in our DFT code, with a search for lower electronic states, 3 runs (92 to 103 atoms): 239 to 485 s each on 16 vCPUs (Intel Xeon).", "optB88-vdW single point on a slab in our DFT code, with a search for lower electronic states, 3 runs (92 to 103 atoms): 55 to 188 s each on 16 vCPUs (AMD EPYC, Intel Xeon).", "RPBE single point on a slab in our DFT code, with a search for lower electronic states, 3 runs (92 to 103 atoms): 58 to 79 s each on 16 vCPUs (Intel Xeon).", "rev-vdW-DF2 force constants of an adsorbate by finite differences in our DFT code, 2 runs (103 atoms): 505 to 1,858 s each on 16 vCPUs (AMD EPYC, Intel Xeon).", "rev-vdW-DF2 relaxation with a molecule's height held in our DFT code, with the learned potential PET-MAD choosing the steps, 2 runs (103 atoms): 127 to 194 s each on 16 vCPUs (Intel Xeon)."]}